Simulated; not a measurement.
{"formula": "Si", "space_group": "Pm-3n", "property": "phonon spectrum", "method": {"name": "harmonic phonons by finite displacements in r²SCAN", "program": "The DFT code for the forces and phonopy 4.13 for the interpolation, with our own scripts for the force constants and sums", "known_error": "In our tests of r²SCAN on insulators without moments, the highest optical frequency at Γ, without any longitudinal shift, was typically 1.3% from the measured one (91 crystals) and the entropy at 298 K 1.2% (62), with nine in ten within about 6 and 4%, but one soft polar mode was 30% too low."}, "notes": ["The force constants are from frozen waves at 4 distinct wavevectors, on a superlattice that is at least 20 Å across.", "The sums over the modes are given whether or not the crystal survives to each temperature, and leave out anharmonicity and thermal expansion.", "An element's Born charges are left out, though with three or more atoms in the cell they can raise longitudinal modes near Γ.", "An instability between the calculated wavevectors could be missed, as could a weak one to a uniform strain.", "The Debye temperature is that of a Debye spectrum with the same mean frequency, and can lie far from the usual one, which rests on the sound waves.", "The dispersion's lines are in the reciprocal axes of the conventional cell, and run from Γ up to the wave that doubles the primitive cell. A point with * is interpolated, which is least sure for the lowest branches, and can make a real mode imaginary. Only the lowest and the highest modes are listed, and … stands for the rest.", "The remaining notes are on the crystal's structure and ground state.", "The gap in r²SCAN is typically 20 to 30% too narrow, by our tests."], "caution": "The crystal's structure or ground state is in some doubt; see the notes after the results.", "structure": {"cell": {"a": 10.188}, "sites": [["Si", "6c", 0.25, 0, 0.5], ["Si", "16i", 0.1837, 0.1837, 0.1837], ["Si", "24k", 0, 0.3079, 0.1172]], "relaxed_in": "r²SCAN", "starting_structure": "a calculated one from the Alexandria database"}, "values": {"has_imaginary_modes": false, "highest_frequency_cm-1": 484, "optical_frequencies_at_gamma_cm-1": [117, 117, 117, 125, 125, 125, 136, 145, 145, 145, 145, 145, 145, 148, 148, 148, 153, 153, 161, 161, 173, 173, 173, 175, 175, 175, 177, 177, 177, 181, 181, 181, 183, 187, 187, 188, 188, 188, 188, 188, 188, 203, 203, 203, 227, 227, 242, 252, 252, 252, 307, 307, 307, 307, 307, 310, 310, 310, 331, 331, 331, 331, 339, 361, 361, 361, 374, 374, 374, 381, 381, 381, 385, 389, 412, 412, 412, 417, 417, 417, 417, 417, 420, 420, 420, 433, 445, 445, 445, 454, 454, 454, 461, 461, 464, 464, 464, 465, 465, 468, 468, 468, 469, 469, 469, 469, 469, 469, 469, 469, 469, 470, 470, 472, 472, 472, 472, 472, 472, 473, 474, 474, 474, 474, 474, 476, 476, 476, 482, 482, 482, 482, 483, 483, 484], "frequencies_at_zone_boundary_cm-1": {"X": [77, 77, 78, 78, 125, 125, 128, 128, 131, 131, 135, 135, 136, 136, 144, 144, 149, 149, 150, 150, 157, 157, 162, 162, 174, 174, 175, 175, 178, 178, 178, 178, 182, 182, 182, 182, 185, 185, 185, 185, 188, 188, 190, 190, 194, 194, 203, 203, 244, 244, 265, 265, 272, 272, 280, 280, 314, 314, 318, 318, 325, 325, 341, 341, 351, 351, 363, 363, 364, 364, 370, 370, 377, 377, 378, 378, 392, 392, 413, 413, 416, 416, 416, 416, 420, 420, 422, 422, 442, 442, 445, 445, 456, 456, 457, 457, 461, 461, 465, 465, 466, 466, 466, 466, 467, 467, 468, 468, 468, 468, 468, 468, 470, 470, 470, 470, 471, 471, 472, 472, 473, 473, 473, 473, 475, 475, 475, 475, 476, 476, 479, 479, 479, 479, 482, 482, 484, 484], "M": [93, 97, 99, 99, 104, 105, 107, 107, 129, 135, 135, 136, 141, 141, 146, 148, 152, 154, 165, 165, 166, 166, 166, 172, 174, 174, 174, 176, 176, 179, 179, 179, 181, 181, 181, 184, 185, 185, 186, 186, 188, 189, 191, 193, 193, 194, 194, 198, 198, 203, 259, 271, 271, 279, 291, 292, 292, 313, 321, 335, 335, 339, 349, 350, 350, 354, 356, 356, 358, 365, 368, 368, 370, 374, 377, 377, 392, 392, 395, 408, 413, 415, 417, 417, 420, 421, 428, 436, 439, 439, 445, 446, 456, 456, 460, 460, 460, 462, 463, 463, 465, 466, 466, 467, 467, 468, 468, 468, 468, 469, 470, 470, 470, 470, 470, 471, 472, 472, 472, 472, 473, 474, 474, 474, 475, 476, 476, 476, 476, 477, 477, 477, 479, 481, 481, 481, 481, 481], "R": [113, 113, 113, 113, 113, 113, 121, 121, 121, 121, 121, 121, 123, 123, 123, 123, 170, 170, 170, 170, 170, 170, 170, 170, 173, 173, 173, 173, 173, 173, 181, 181, 181, 181, 185, 185, 185, 185, 185, 185, 196, 196, 196, 196, 196, 196, 218, 218, 218, 218, 218, 218, 227, 227, 334, 334, 334, 334, 334, 334, 334, 334, 334, 334, 350, 350, 350, 350, 350, 350, 366, 366, 383, 383, 383, 383, 383, 383, 388, 388, 418, 418, 418, 418, 418, 418, 440, 440, 440, 440, 440, 440, 459, 459, 459, 459, 463, 463, 463, 463, 463, 463, 467, 467, 467, 467, 469, 469, 471, 471, 471, 471, 471, 471, 471, 471, 471, 471, 474, 474, 474, 474, 474, 474, 475, 475, 475, 475, 475, 475, 478, 478, 479, 479, 479, 479, 479, 479]}, "dispersion_cm-1": {"(ζ, 0, 0)": {"ζ = 0": [0, 0, 0, 117, 117, 117, 125, 125, 125, 135, 145, 145, 145, 145, 145, 145, 148, 148, 148, 153, 153, 161, 161, 173, 173, 173, 175, 175, 175, 177, 177, 177, 181, 181, 181, 183, 187, 187, "…", 476, 476, 476, 482, 482, 482, 482, 483, 483, 484], "ζ = 1/4*": [41, 41, 68, 106, 106, 119, 125, 125, 127, 137, 138, 138, 142, 144, 144, 147, 147, 150, 150, 154, 154, "…", 481, 481, 482, 482, 483, 484], "ζ = 1/2": [77, 77, 78, 78, 125, 125, 128, 128, 131, 131, 135, 135, 136, 136, 144, 144, 149, 149, 150, 150, 157, 157, 162, 162, 174, 174, 175, 175, 178, 178, "…", 477, 477, 479, 479, 479, 479, 482, 482, 483, 483]}, "(ζ, ζ, 0)": {"ζ = 0": [0, 0, 0, 117, 117, 117, 125, 125, 125, 135, 145, 145, 145, 145, 145, 145, 148, 148, 148, 153, 153, 161, 161, 173, 173, 173, 175, 175, 175, 177, 177, 177, 181, 181, 181, 183, 187, 187, "…", 476, 476, 476, 482, 482, 482, 482, 483, 483, 484], "ζ = 1/4*": [54, 57, 97, 109, 110, 111, 111, 126, 127, 131, 134, 139, 140, 140, 143, 148, 150, "…", 481, 481, 482, 482, 483], "ζ = 1/2": [93, 97, 99, 99, 104, 105, 107, 107, 129, 135, 135, 136, 141, 141, 146, 148, 152, 154, 165, 165, "…", 477, 479, 481, 481, 481, 481, 481]}, "(ζ, ζ, ζ)": {"ζ = 0": [0, 0, 0, 117, 117, 117, 125, 125, 125, 135, 145, 145, 145, 145, 145, 145, 148, 148, 148, 153, 153, 161, 161, 173, 173, 173, 175, 175, 175, 177, 177, 177, 181, 181, 181, 183, 187, 187, "…", 476, 476, 476, 482, 482, 482, 482, 483, 483, 484], "ζ = 1/4*": [67, 67, 110, 113, 113, 113, 117, 117, 117, 134, 134, 135, 136, 136, 138, 146, 146, 154, 156, 162, 162, 164, 164, "…", 480, 480, 480, 481, 482, 482, 483], "ζ = 1/2": [113, 113, 113, 113, 113, 113, 121, 121, 121, 121, 121, 121, 123, 123, 123, 123, 170, 170, 170, 170, 170, 170, 170, 170, 173, 173, 173, 173, 173, 173, 181, 181, 181, 181, 185, 185, 185, 185, 185, 185, 196, 196, 196, 196, 196, 196, 218, 218, 218, 218, 218, 218, 227, 227, 334, 334, 334, 334, 334, 334, 334, 334, 334, 334, 350, 350, 350, 350, 350, 350, 366, 366, "…", 471, 471, 471, 471, 474, 474, 474, 474, 474, 474, 475, 475, 475, 475, 475, 475, 478, 478, 479, 479, 479, 479, 479, 479]}}, "density_of_states": {"bin_width_cm-1": 25, "percent_of_modes": [0, 0, 1, 1, 4, 7, 7, 14, 2, 1, 2, 2, 3, 4, 6, 4, 6, 4, 24, 9]}, "mean_frequency_cm-1": 327, "debye_temperature_of_the_mean_frequency_K": 627, "widest_gap_cm-1": 8, "branch_groups": [{"branches": 92, "range_cm-1": [0, 446]}, {"branches": 46, "range_cm-1": [454, 484]}], "zero_point_energy_meV_per_atom": 60.7, "vibrational_free_energy_meV_per_atom": {"50 K": 61, "100 K": 60, "200 K": 51, "298 K": 35, "600 K": -51, "1000 K": -222}, "vibrational_entropy_J_per_K_mol_atoms": {"50 K": 0.8, "100 K": 3.9, "200 K": 12.0, "298 K": 19.2, "600 K": 34.6, "1000 K": 46.9}, "isochoric_heat_capacity_J_per_K_mol_atoms": {"50 K": 2.2, "100 K": 7.5, "200 K": 15.9, "298 K": 20.0, "600 K": 23.5, "1000 K": 24.4}, "isochoric_specific_heat_at_298_K_J_per_g_K": 0.711, "mean_on_site_force_constant_N_per_m": {"Si": 207}, "rms_displacement_along_one_axis_at_298_K_Å": {"Si": 0.078}, "rms_displacement_along_one_axis_at_0_K_Å": {"Si": 0.049}}, "measured": ["Measured on Si (diamond type, Fd-3m): Debye temperature 625 K.", "Measured on Si (Fd-3m): Debye temperature 640 K (bulk value).", "Measured on Si (phase not stated): Debye temperature 625 K (100 to 300 K, calorimetric, chosen to fit specific heat at 100-300 K).", "Measured on Si (Fd-3m): heat capacity 20 J/(mol K) (at STP).", "Measured on Si (Fd-3m): heat capacity 20 J/(mol K) (300 K).", "Measured on Si (Fd-3m): heat capacity 20 J/(mol K), or 20 J/(K·mol of atoms) (at STP).", "Measured on Si (diamond, Fd-3m): highest zone-centre phonon 520.2 cm⁻¹ (single crystal, 298 K, Raman scattering).", "Measured on Si (diamond cubic, Fd-3m): highest zone-centre phonon 520 cm⁻¹ (single crystal, micro-Raman).", "Measured on Si (diamond, Fd-3m): standard entropy 18.8 J/(mol K) (298 K).", "Measured on Si (Fd-3m): standard entropy 18.83 J/(mol K) (298.15 K).", "Measured on Si (Fd-3m): standard entropy 18.7 J/(mol K), or 18.7 J/(K·mol of atoms) (298.2 K, heat capacity integration)."], "ground_state": {"method": "r²SCAN", "program": "dft", "energy_above_hull_meV_per_atom": 93, "magnetic_order": "none"}, "notes_on_the_results": {"notes": ["The zone's boundary is listed only where a wave doubles the cell. The softest mode there moves the atoms mostly across the wavevector.", "The remaining notes are on the crystal's structure and ground state.", "Another structure of this formula, a measured one (COD 4104917) in space group Fd-3m, lies 93 meV per atom below the crystal."]}, "run_times": {"this_property": ["r²SCAN single point, 32 runs: from 13 s (46 atoms, 32 k-points) to 60 s (92 atoms, 16 k-points) on 16 vCPUs (AMD EPYC), summing to 20 min.", "phonopy, phonon spectrum and thermal properties from given force constants (46 atoms): 2 s on 4 vCPUs (AMD EPYC).", "phonopy, phonon density of states from given force constants (46 atoms): 3 s on 4 vCPUs (AMD EPYC).", "phonopy, phonon dispersion from given force constants (46 atoms): 2 s on 4 vCPUs (AMD EPYC).", "Together these used 5.5 vCPU-hours."]}}